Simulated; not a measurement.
{"formula": "HfZr2Mn9", "space_group": "P3m1", "property": "orbital make-up of the electronic states", "method": {"name": "r²SCAN, with Löwdin's projections of the states", "program": "our DFT code", "known_error": "In our tests on 61 crystals, our DFT code and VASP agreed within 0.05 eV on a centre and 1 point on a share nine times in ten, but another choice of orbitals often changes a share by 10 to 60% of itself, and typically moves a centre by 0.1 eV, or by 0.3 for an early metal's d and 0.7 for a metal's p."}, "notes": ["Our DFT code projects the states on free atoms' orbitals, made orthogonal by Löwdin's method, and our own script averages over energy, so counts and shares are approximate.", "A shell's centre is the mean energy of the middle 80% of its filled states, over all its element's atoms, and its marks are the means around their 10% and 90% points. Its count includes its share of the bonds, so a formally empty shell has one too.", "Energies are from the Fermi level, and states are counted down to −12 eV, or −17 for Hf 5d and Zr 4d. A shell may have gaps between its marks, so its centre is a mean and needn't be a level. Weight in a distant band can pull a mark far out, and the centre too.", "Densities of states are of both spins, and are converged to about 5%, except beside narrow peaks and in dips. Those at the Fermi level are averaged over about 0.1 eV, so beside a steep edge they take in its tail.", "The rest of the states lies in shells that aren't named, such as most elements' outer s, or in no orbital, as between the atoms. Most metals' empty p shells aren't projected on, so their neighbours' counts and shares take in part of that weight.", "These states are calculated without spin–orbit coupling, which would split Hf 5d.", "The remaining notes are on the crystal's structure and ground state.", "A non-collinear magnetic order, of which none was calculated, may be lower.", "r²SCAN can give a metal moments that are too large, or that the real one lacks, and can choose the wrong order.", "r²SCAN's large moments on Mn made several metals' volumes over 5% too large in our tests."], "caution": "The crystal's structure or ground state is in some doubt; see the notes after the results.", "structure": {"cell": {"a": 5.177, "c": 8.244}, "sites": [["Hf", "1a", 0, 0, 0], ["Zr", "1b", "1/3", "2/3", 0.1463], ["Zr", "1b", "1/3", "2/3", 0.5115], ["Mn", "1a", 0, 0, 0.6379], ["Mn", "1c", "2/3", "1/3", 0.0752], ["Mn", "1c", "2/3", "1/3", 0.5767], ["Mn", "3d", 0.4953, 0.5047, 0.8243], ["Mn", "3d", 0.8378, 0.1622, 0.3246]], "relaxed_in": "r²SCAN", "starting_structure": "a calculated one, made by putting other elements into a structure from the Materials Project or the Crystallography Open Database and relaxing it with the learned potential PET-OMat"}, "values": {"filled_shells": {"Hf 5d": {"electrons_per_atom": 3.3, "centre_eV": -1.92, "lower_mark_eV": -4.3, "upper_mark_eV": -0.4}, "Zr 4d": {"electrons_per_atom": 3.3, "centre_eV": -1.88, "lower_mark_eV": -4.3, "upper_mark_eV": -0.4}, "Mn 3d": {"electrons_per_atom": 5.6, "centre_eV": -2.96, "lower_mark_eV": -4.2, "upper_mark_eV": -0.9}}, "states_at_the_fermi_level_per_eV_per_atom": 0.71, "mean_states_per_eV_per_atom_in_ranges_from_the_fermi_level": {"−1.5 to 0 eV": 0.91, "−0.3 to 0 eV": 0.73, "0 to 0.3 eV": 0.78, "0 to 1.5 eV": 1.14}, "shares_at_the_fermi_level_percent": {"Mn 3d": 52, "Zr 4d": 23, "Hf 5d": 9, "the rest": 16}, "states_at_the_fermi_level_per_eV_per_atom_of_its_element": {"Hf 5d": 0.73, "Zr 4d": 0.97, "Mn 3d": 0.49}}, "ground_state": {"method": "r²SCAN", "program": "our DFT code", "energy_above_hull_meV_per_atom": 36, "magnetic_order": "antiferromagnetic"}, "notes_on_the_results": {"notes": ["Within 1.5 eV of the Fermi level the density of states, per eV and atom and averaged over about 0.1 eV, is highest (1.39) at the upper end of that range. Within 1.5 eV of the Fermi level it is lowest (0.69) at +0.05 eV.", "The remaining notes are on the crystal's structure and ground state.", "In its magnetic order, a distortion strains the crystal by up to 1.1% and shifts atoms by up to 0.07 Å, which is averaged out in the structure that is given."]}, "run_times": {"this_property": ["Our DFT code, r²SCAN single point with density of states (24 atoms, 140 k-points, 832-point k-mesh for the density of states, spin-polarised): 8.0 min on 16 vCPUs (AMD EPYC)."]}}